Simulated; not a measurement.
{"formula": "InNpI4", "space_group": "C2/c", "property": "relaxed structure and formation energy", "method": {"name": "r²SCAN+rVV10", "program": "dft", "known_error": "On compounds of Pa to Cm in our tests, with or without rVV10, it missed over 50 measured formation enthalpies by 0.07 to 0.08 eV per atom and 147 volumes by 2.2% on average. Its competing phases and elements may have used any of our builds."}, "notes": ["The values with spin–orbit coupling rest on a further run, with no atom moved and the spins started along c. All the others leave it out. With Pa to Cm we haven't tested the coupling's effect on the formation energy against measurement, and it can differ much between functionals and between programs.", "In our tests the cohesive energies of Th to Cm missed by up to 1 eV per atom.", "A label such as I1 counts that element's sites, in the structure's order.", "The formation energy is relative to fcc In, α-Np and solid I₂.", "Our list of phases has no other structure of this formula, so none was compared.", "A partly filled 5f shell has several states in r²SCAN, and a calculation can end in one that is up to 0.1 eV per atom above the lowest, with another gap and another ranking of the magnetic orders.", "The moments on neptunium are the spins alone, without the orbital moment, which opposes the spin and is usually as large or larger. The real moments on neptunium, and their order, may be quite different, or they may vanish.", "Neptunium has no stable isotope, so this crystal is radioactive.", "With spin–orbit coupling a gap in r²SCAN+rVV10 is usually too narrow, so it needn't be nearer the real one than the gap without.", "r²SCAN+rVV10 can choose the wrong magnetic order, or give one to a crystal that really has none."], "caution": "Some of these results are doubtful; see the notes after them.", "values": {"formation_energy_eV_per_atom": -1.059, "energy_above_hull_meV_per_atom": 65, "cohesive_energy_eV_per_atom": 3.29, "band_gap_eV": 1.32, "gap_is_direct": true, "least_direct_gap_eV": 1.32, "density_g_per_cm3": 5.37, "volume_Å3_per_atom": 44.27, "magnetic_order": "ferromagnetic", "kind_of_order_is_decided_in_this_method": false, "net_moment_μB_per_formula_unit": 4.0, "formation_energy_with_spin_orbit_eV_per_atom": -1.005, "band_gap_with_spin_orbit_eV": 1.12, "dimensions_of_bonding": 2, "is_polar": false, "nearest_neighbours_Å": {"Np–I": 3.07, "In–I": 3.42}, "neighbours": {"In": "6 I (2 at 3.42, 2 at 3.43 and 2 at 3.45 Å) [InI₆ octahedron, angles 79 to 101°]", "Np": "6 I (2 at 3.07 and 4 at 3.15 Å) [NpI₆ octahedron, angles 87 to 93°]", "I1": "1 Np at 3.07 Å and 2 In at 3.42 and 3.43 Å", "I2": "2 Np at 3.15 Å and 1 In at 3.45 Å"}, "lowest_mixture_of_other_formulas": [{"formula": "NpI3", "space_group": "Cmcm", "share_of_atoms": 0.667, "formation_energy_eV_per_atom": -1.425, "structure_is_from": "the Materials Project"}, {"formula": "InI", "space_group": "Cmcm", "share_of_atoms": 0.333, "formation_energy_eV_per_atom": -0.522, "structure_is_from": "the Materials Project"}], "energy_above_that_mixture_meV_per_atom": 65}, "structure": {"cell": {"a": 19.533, "b": 4.578, "c": 13.877, "beta": 121.09}, "sites": [["In", "4e", 0, 0.2417, 0.25], ["Np", "4c", 0.25, 0.25, 0], ["I", "8f", 0.0811, 0.2595, 0.9645], ["I", "8f", 0.1968, 0.2497, 0.3193]], "relaxed_in": "r²SCAN+rVV10", "before_relaxation": {"source": "a calculated one from the Alexandria database", "space_group": "C2/c", "cell": {"a": 20.554, "b": 4.626, "c": 14.905, "beta": 123.78}, "sites": [["In", "4e", 0, 0.2355, 0.25], ["Np", "4c", 0.25, 0.25, 0], ["I", "8f", 0.0859, 0.2662, 0.9575], ["I", "8f", 0.1974, 0.2493, 0.3291]]}}, "notes_on_the_results": {"notes": ["DFT reaches this structure both by itself and after a learned potential has taken the relaxation's first steps. No distortion of lower symmetry was looked for, except any that an order of spins or orbitals brings, so the crystal may be unstable against one.", "The hull is built from a list of measured and predicted phases of these elements, in the same method. Most of those were relaxed by a learned potential and then loosely by DFT, which in a few left the potential's cell as it was. Where a further search of such a phase's structure and magnetic order ended lower and lowers the hull, that result counts.", "Another state ties with parallel spins, which are shown by convention.", "Through its 6 I, In shares edges with 2 In and 4 Np. Through its 6 I, Np shares edges with 4 In and 2 Np.", "The strongest bonds, judged by their lengths, form layers, and the shortest contact between those is I–I at 4.17 Å.", "The magnetic order is undecided, since the lowest states are too close to rank with confidence.", "The gap depends on the order: in r²SCAN+rVV10 and on the same k-points, another state, with opposed spins and no net moment, has a gap that is 0.14 eV wider.", "The band gap is direct, at the zone-boundary point k = (1, 0, 0). Both edges of the gap belong to the majority spin. r²SCAN puts the filled 5f levels of neptunium too high and the empty ones too low, so the real gap may be much wider than r²SCAN's, as it was by 1.5 to 2 eV in our tests of three dioxides. Here k is in the reciprocal axes of the conventional cell."]}, "run_times": {"relaxation_and_ground_state": ["The learned potential PET-OMat, first guess at the structure, which DFT may not use (12 atoms): 9 s on 4 vCPUs (Intel Xeon).", "r²SCAN+rVV10 single point, 14 runs (spin-polarised): from 30 s (12 atoms, 40 k-points, light settings) to 22 min (24 atoms, 24 k-points, light settings) on 16 vCPUs, summing to 46 min.", "r²SCAN+rVV10 single point, 5 runs (12 atoms, spin-polarised, light settings): from 79 s (20 k-points) to 2.2 min (24 k-points) on 4 vCPUs (Intel Xeon), summing to 8.2 min.", "r²SCAN+rVV10 relaxation, with its SCF unconverged, 8 runs (spin-polarised): from 4.3 min (12 atoms, 20 k-points) to 12 min (24 atoms, 12 k-points) on 16 vCPUs (Intel Xeon), summing to 51 min.", "r²SCAN+rVV10 relaxation, 4 runs (12 atoms, spin-polarised): from 11 min (12 k-points, 2 steps) to 36 min (24 k-points, 13 steps) on 16 vCPUs (Intel Xeon), summing to 79 min.", "r²SCAN+rVV10 relaxation, 4 runs (spin-polarised): from 14 min (12 atoms, 96 k-points, 2 steps) to 57 min (24 atoms, 12 k-points, 13 steps) on 32 vCPUs (Intel Xeon), summing to 2.1 h.", "r²SCAN+rVV10 single point with band energies, 3 runs (12 atoms, spin-polarised): from 8.0 min (12 k-points, bands at 12 k-points) to 19 min (96 k-points, bands at 33 k-points) on 16 vCPUs (Intel Xeon), summing to 43 min.", "r²SCAN+rVV10+SOC single point with band energies, 2 runs (12 atoms, 12 k-points): 19 min (bands at 12 k-points) and 28 min (with a search for the band edges over many further k-points) on 16 vCPUs (Intel Xeon).", "Together these used 139 vCPU-hours."]}}